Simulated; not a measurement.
{"material": "amorphous SiO₂/largely crystalline HfO₂ with an oxide layer of 50% Al and 50% Ga", "family": "dipole layers between amorphous silica and largely crystalline hafnia", "design": {"dopant": "Ga", "codopant": "Al", "share": 50}, "added_cations_1e14_per_cm2": {"Al": 3.63, "Ga": 3.63}, "method": "Learned potentials made this structure. NEP89 quenched the two films, and PET-MAD relaxed them, and then, with every mass set to 25 u, melted the middle of the stack at 5000 K, held it at 3200 K for 4.5 ps, cooled it to 1400 K in 9 ps and then to 100 K, and relaxed it. r²SCAN at 500 eV (PAW, Γ point, dipole correction) then relaxed it for up to 12 steps, towards 0.12 eV/Å. Atoms tagged 0 stayed where the potentials put them, and those tagged 2 moved as one body. The undoped stacks' and crystalline oxides' values were calculated beforehand in the DFT code, with the same PAW files. A threshold shift is the vacuum step of a blank, which is the same stack with a layer of HfO₂, less this stack's.", "check_against_measurements": "This method missed its check: for six elements, differences between mean shifts were 0.32 V off, where 0.25 was allowed and predicting no change gives 0.44. That supports a large change's direction, and not its size. The other quantities are unchecked. Measured with Al alone, in other stacks: +40 mV for each 10¹⁴/cm² (Suarez-Segovia et al., IEEE Electron Device Letters), and +0.12 V for 0.56 nm of its oxide (Zheng et al., IEEE Transactions on Electron Devices, 2022). No measured shift was compared for Ga.", "limits": "There is no silicon channel, gate metal or fixed charge, and the layer was put at the interface by hand. The potentials have no explicit long-range electrostatics. PET-MAD's energies favour large dipoles more than r²SCAN's do, so it probably exaggerates differences between layers. The slab's free faces can set its gap. The melt's height is fixed by an assumed volume for each oxide, which the added thickness mostly repeats.", "note": "This is one small glass. Its step scatters from glass to glass by 0.6 to 1.2 V, depending on the layer, so only the mean of many is a prediction. A state's shares are as the DFT code divides it among the atoms, and another division would give other shares.", "zero_of_the_shifts": "The blank only adds HfO₂ to HfO₂, which should shift nothing, yet its vacuum step lies 0.26 ± 0.05 V from that of the stack with no layer, for an unknown cause. So the zero of these shifts is unsure by about that much, and those from the blank were mostly more negative than the measured ones.", "threshold_shift_of_all_cells_V": {"mean": 0.173, "standard_error": 0.076, "cells": 128, "mean_from_the_stack_with_no_layer": 0.437}, "r2SCAN": {"vacuum_step_hafnia_less_silica_eV": 0.396, "slab_gap_eV": 2.534, "highest_filled_state_shares": {"O": 0.95, "Si": 0.0, "Hf": 0.03, "Ga": 0.01, "Al": 0.01}, "lowest_empty_state_shares": {"O": 0.52, "Si": 0.48, "Hf": 0.0, "Ga": 0.0, "Al": 0.0}, "threshold_shift_V": -1.28, "largest_force_left_eV_per_angstrom": 0.072, "dopants": {"Al": {"effective_coordination_number": 4.35, "oxygen_bond_angstrom": 1.81, "share_of_its_oxygens_on_Si": 0.29, "share_of_its_oxygens_on_Hf": 0.57}, "Ga": {"effective_coordination_number": 4.05, "oxygen_bond_angstrom": 1.868, "share_of_its_oxygens_on_Si": 0.06, "share_of_its_oxygens_on_Hf": 0.75}}, "Si_O_Si_bridges": 46, "oxygens_on_one_Si": 4, "O_O_bonds": 0}, "structure_from_the_learned_potentials": {"cell_angstrom": [10.5, 10.5, 28.0], "elements": "O Si O O O O Si O O O Si O O Si O O Si Si Si O O Si O O O Si Si O Si O O O Si O O Si Si O O Si O Si O Si O O O O Si Si O O Si O O Si O O Si O O O O O O O Si O O O Si O O O Hf O O O O O Hf O O Hf O O Hf O O O Hf O O O Hf O O O Hf O Hf O O O O O O O O O O O Hf O O Hf Hf Hf O O Hf O O Hf Hf Hf Hf Hf Hf Hf O O O Hf Hf Hf O O O O O O Hf O O O O Ga Ga Al O Al O O O O Ga Al O Ga O Al O O", "tags": "01001000101100110111010010110011010010011000100000010010000101110110111111221222111211221221211221211122211212222211212222212122211111112111121211111111111111111111", "positions_angstrom": [[7.891, 5.193, 6.154], [9.353, 1.945, 10.368], [6.822, 0.282, 7.884], [1.609, 0.13, 7.834], [2.032, 1.475, 9.994], [0.536, 1.276, 5.713], [8.693, 3.921, 6.818], [8.406, 7.182, 7.855], [10.226, 9.055, 15.869], [0.491, 7.145, 7.748], [8.997, 4.7, 9.906], [7.87, 1.815, 9.697], [2.058, 3.404, 5.204], [9.74, 7.282, 8.794], [9.834, 6.041, 9.827], [7.165, 8.966, 9.674], [4.563, 2.6, 8.093], [0.47, 0.717, 12.645], [3.518, 5.153, 11.481], [7.544, 4.954, 10.562], [5.439, 8.671, 7.587], [10.141, 8.472, 11.556], [3.94, 5.146, 5.065], [1.858, 6.798, 5.475], [3.07, 5.468, 9.885], [4.308, 0.776, 5.764], [6.264, 5.865, 10.715], [0.607, 9.699, 12.074], [6.03, 9.64, 8.738], [7.02, 7.79, 5.681], [6.168, 9.844, 11.955], [4.23, 1.14, 11.631], [7.302, 1.797, 8.15], [10.065, 8.471, 9.866], [4.41, 7.724, 5.32], [0.564, 7.515, 6.151], [7.169, 8.763, 11.3], [9.622, 7.086, 5.523], [4.414, 2.258, 5.015], [3.166, 2.123, 10.928], [9.668, 1.243, 11.773], [1.221, 1.483, 8.637], [6.127, 2.892, 8.19], [3.434, 6.524, 5.801], [5.122, 5.096, 11.534], [3.928, 3.719, 7.138], [5.436, 10.142, 5.407], [4.317, 1.161, 7.356], [8.194, 6.815, 6.275], [3.628, 3.622, 5.549], [8.135, 2.38, 6.866], [2.896, 6.266, 12.407], [0.884, 2.815, 6.133], [3.536, 6.479, 7.411], [10.187, 1.411, 9.076], [1.424, 10.497, 6.212], [8.848, 4.271, 8.379], [2.868, 0.084, 5.476], [5.616, 8.594, 5.97], [9.714, 3.502, 10.672], [0.703, 9.109, 5.894], [6.532, 7.254, 11.441], [3.064, 3.602, 11.836], [4.799, 10.014, 9.716], [10.112, 3.799, 6.045], [4.016, 2.802, 9.599], [4.069, 5.857, 8.738], [1.507, 2.741, 7.65], [5.575, 6.044, 9.163], [8.607, 8.886, 11.938], [4.67, 10.102, 11.367], [3.703, 8.996, 11.972], [0.735, 4.227, 13.207], [6.565, 0.863, 19.363], [10.032, 0.635, 21.455], [8.285, 10.019, 21.168], [8.158, 0.864, 17.376], [6.533, 9.697, 22.98], [8.283, 7.295, 20.976], [8.28, 2.046, 20.969], [6.495, 10.054, 17.801], [10.002, 6.125, 19.27], [1.394, 5.393, 17.71], [4.782, 8.55, 22.557], [3.115, 6.238, 19.457], [4.145, 6.305, 17.141], [1.281, 8.551, 22.561], [1.281, 4.773, 21.171], [10.004, 0.862, 19.281], [4.781, 10.02, 21.166], [8.281, 3.297, 22.555], [2.896, 0.921, 19.3], [8.282, 4.77, 21.169], [1.198, 0.659, 17.213], [8.329, 7.512, 18.897], [3.033, 2.004, 22.925], [3.036, 7.256, 22.933], [6.508, 6.107, 19.097], [6.532, 5.884, 21.46], [7.628, 8.098, 14.721], [0.881, 6.049, 13.861], [5.336, 8.452, 16.916], [4.779, 4.772, 21.17], [6.528, 7.256, 22.928], [6.531, 2.005, 22.923], [6.481, 8.662, 19.248], [4.422, 7.665, 14.568], [4.778, 7.297, 20.973], [1.873, 7.67, 16.777], [4.779, 2.046, 20.969], [10.028, 2.003, 22.928], [1.281, 10.021, 21.168], [3.031, 0.635, 21.454], [1.278, 7.299, 20.978], [10.246, 8.578, 18.786], [6.537, 4.824, 17.392], [8.283, 8.549, 22.559], [9.962, 4.822, 17.499], [3.03, 9.697, 22.981], [1.278, 2.048, 20.971], [4.78, 3.297, 22.555], [10.033, 9.696, 22.984], [10.029, 7.254, 22.937], [1.452, 7.177, 18.731], [10.031, 5.887, 21.463], [8.187, 2.324, 18.848], [1.28, 3.299, 22.557], [6.533, 0.634, 21.453], [3.03, 5.887, 21.462], [3.013, 4.599, 16.677], [8.435, 6.328, 17.267], [4.872, 3.671, 17.098], [6.441, 3.352, 19.053], [4.775, 7.407, 18.864], [4.678, 2.336, 18.746], [1.142, 2.238, 18.789], [6.531, 4.445, 22.983], [8.204, 3.705, 17.25], [2.841, 3.276, 18.448], [8.155, 8.875, 17.367], [4.773, 0.717, 17.493], [10.031, 4.444, 22.985], [9.803, 10.124, 17.599], [3.03, 4.445, 22.985], [1.812, 1.664, 12.388], [1.816, 8.029, 14.067], [9.985, 3.44, 19.095], [6.12, 7.317, 15.212], [3.088, 10.324, 17.733], [3.679, 7.9, 16.239], [0.534, 3.098, 16.819], [3.32, 7.845, 13.201], [0.023, 7.111, 12.292], [2.577, 2.715, 15.007], [0.315, 0.852, 14.265], [2.476, 5.402, 14.99], [8.986, 7.541, 15.746], [2.032, 3.146, 13.393], [6.349, 5.599, 15.625], [1.122, 1.801, 15.639], [10.126, 6.095, 15.417], [1.424, 8.852, 15.539], [3.19, 8.702, 18.694], [2.979, 9.657, 15.956]]}, "structure_after_r2SCAN": {"cell_angstrom": [10.5, 10.5, 28.0], "elements": "O Si O O O O Si O O O Si O O Si O O Si Si Si O O Si O O O Si Si O Si O O O Si O O Si Si O O Si O Si O Si O O O O Si Si O O Si O O Si O O Si O O O O O O O Si O O O Si O O O Hf O O O O O Hf O O Hf O O Hf O O O Hf O O O Hf O O O Hf O Hf O O O O O O O O O O O Hf O O Hf Hf Hf O O Hf O O Hf Hf Hf Hf Hf Hf Hf O O O Hf Hf Hf O O O O O O Hf O O O O Ga Ga Al O Al O O O O Ga Al O Ga O Al O O", "tags": "01001000101100110111010010110011010010011000100000010010000101110110111111221222111211221221211221211122211212222211212222212122211111112111121211111111111111111111", "positions_angstrom": [[7.891, 5.193, 6.154], [9.352, 1.952, 10.331], [6.822, 0.282, 7.884], [1.609, 0.13, 7.834], [1.99, 1.478, 10.009], [0.536, 1.276, 5.713], [8.693, 3.921, 6.818], [8.406, 7.182, 7.855], [9.799, 8.957, 15.47], [0.491, 7.145, 7.748], [8.97, 4.71, 9.905], [7.859, 1.809, 9.694], [2.058, 3.404, 5.204], [9.74, 7.282, 8.794], [9.826, 6.04, 9.81], [7.115, 8.958, 9.701], [4.563, 2.6, 8.093], [0.549, 0.687, 12.481], [3.452, 5.171, 11.381], [7.508, 4.939, 10.551], [5.439, 8.671, 7.587], [10.054, 8.579, 11.425], [3.94, 5.146, 5.065], [1.858, 6.798, 5.475], [3.076, 5.348, 9.763], [4.308, 0.776, 5.764], [6.258, 5.895, 10.733], [0.678, 9.71, 11.8], [6.03, 9.64, 8.738], [7.02, 7.79, 5.681], [6.052, 9.821, 11.964], [4.191, 1.162, 11.648], [7.302, 1.797, 8.15], [9.973, 8.541, 9.764], [4.41, 7.724, 5.32], [0.564, 7.515, 6.151], [7.127, 8.803, 11.337], [9.622, 7.086, 5.523], [4.414, 2.258, 5.015], [3.081, 2.14, 11.001], [9.705, 1.245, 11.722], [1.221, 1.483, 8.637], [6.127, 2.892, 8.19], [3.434, 6.524, 5.801], [5.052, 5.213, 11.54], [3.928, 3.719, 7.138], [5.436, 10.142, 5.407], [4.317, 1.161, 7.356], [8.194, 6.815, 6.275], [3.628, 3.622, 5.549], [8.135, 2.38, 6.866], [2.652, 6.324, 12.089], [0.884, 2.815, 6.133], [3.536, 6.479, 7.411], [10.17, 1.426, 9.025], [1.424, 10.497, 6.212], [8.848, 4.271, 8.379], [2.868, 0.084, 5.476], [5.616, 8.594, 5.97], [9.698, 3.502, 10.629], [0.703, 9.109, 5.894], [6.624, 7.253, 11.467], [3.032, 3.655, 11.83], [4.804, 10.114, 9.666], [10.112, 3.799, 6.045], [3.984, 2.763, 9.595], [4.111, 5.806, 8.69], [1.507, 2.741, 7.65], [5.582, 6.098, 9.177], [8.583, 9.118, 11.88], [4.6, 10.139, 11.304], [3.554, 9.028, 11.742], [0.451, 4.17, 12.922], [6.134, 0.782, 18.969], [9.613, 0.526, 21.059], [7.865, 9.91, 20.772], [7.744, 0.736, 16.996], [6.113, 9.588, 22.584], [7.864, 7.187, 20.58], [7.861, 1.937, 20.573], [6.088, 9.948, 17.427], [9.603, 6.004, 18.856], [0.996, 5.286, 17.222], [4.362, 8.441, 22.162], [2.697, 6.115, 19.043], [3.683, 6.245, 16.725], [0.862, 8.442, 22.165], [0.862, 4.664, 20.775], [9.578, 0.757, 18.885], [4.362, 9.911, 20.77], [7.862, 3.188, 22.159], [2.516, 0.824, 18.932], [7.863, 4.662, 20.773], [0.834, 0.464, 16.924], [7.915, 7.39, 18.506], [2.614, 1.895, 22.529], [2.617, 7.147, 22.537], [6.105, 6.008, 18.683], [6.112, 5.776, 21.064], [7.25, 7.926, 14.311], [0.575, 6.002, 13.556], [4.963, 8.339, 16.545], [4.36, 4.663, 20.774], [6.109, 7.148, 22.532], [6.112, 1.896, 22.527], [6.071, 8.567, 18.876], [4.075, 7.594, 14.246], [4.359, 7.188, 20.577], [1.428, 7.662, 16.383], [4.36, 1.937, 20.573], [9.609, 1.894, 22.532], [0.862, 9.912, 20.772], [2.612, 0.526, 21.058], [0.859, 7.19, 20.583], [9.818, 8.456, 18.398], [6.197, 4.704, 17.018], [7.864, 8.44, 22.163], [9.569, 4.684, 17.131], [2.611, 9.588, 22.585], [0.859, 1.939, 20.575], [4.361, 3.188, 22.159], [9.614, 9.587, 22.588], [9.61, 7.145, 22.541], [1.046, 7.061, 18.307], [9.612, 5.778, 21.067], [7.8, 2.204, 18.463], [0.861, 3.19, 22.161], [6.114, 0.525, 21.057], [2.611, 5.778, 21.066], [2.699, 4.464, 16.359], [8.04, 6.197, 16.858], [4.508, 3.578, 16.777], [6.076, 3.261, 18.682], [4.37, 7.291, 18.479], [4.314, 2.216, 18.394], [0.73, 2.113, 18.45], [6.112, 4.336, 22.587], [7.829, 3.565, 16.853], [2.433, 3.156, 18.046], [7.736, 8.746, 16.977], [4.382, 0.622, 17.116], [9.612, 4.335, 22.589], [9.381, 9.993, 17.22], [2.61, 4.336, 22.589], [1.807, 1.758, 12.369], [1.531, 7.962, 13.788], [9.592, 3.346, 18.746], [5.736, 7.211, 14.912], [2.709, 10.227, 17.383], [3.26, 7.86, 15.871], [0.038, 2.871, 16.484], [3.022, 7.873, 12.898], [-0.25, 7.155, 12.102], [2.331, 2.63, 14.97], [0.39, 0.47, 14.093], [2.278, 5.046, 14.437], [8.612, 7.431, 15.361], [1.938, 3.446, 13.438], [5.91, 5.469, 15.259], [0.886, 1.645, 15.42], [9.771, 5.995, 15.03], [1.026, 8.94, 15.143], [2.804, 8.595, 18.301], [2.64, 9.61, 15.593]]}, "run_times": ["melt and quench of 2 cells with the learned potential PET-MAD, 64 runs (164 atoms): 2,013 to 5,082 s each on 4 vCPUs (AMD EPYC, Intel Xeon).", "r²SCAN relaxation, 128 runs (164 atoms): 107 to 628 s each on 16 vCPUs (AMD EPYC, Intel Xeon).", "HSE06 single point, 4 runs (164 atoms): 346 to 918 s each on 16 vCPUs (AMD EPYC, Intel Xeon)."]}